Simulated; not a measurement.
{"fragment": "MoO2I2", "formula": "MoO2I2", "covered_by": "CH3*, 8 in the cell, or 7.2 a nm²", "face": "Mo(321)", "about": "Part of a network of reactions for the thermal atomic layer deposition of Mo on itself. The slab was cut from the crystal at rev-vdW-DF2's lattice (a = 3.149 Å), and is 8.2 Å thick, with its lowest 45% of atoms held. It has narrow (110) terraces, between close-packed steps. In rev-vdW-DF2's tests of this slab with Cl, CO and an adatom, a finer k-mesh than the energies' moved an energy of adsorption by up to 0.02 eV (0.9%), a wider cell (where the site was the same) by 0.010 eV (0.5%), and more held layers by 0.007 eV (0.4%), where the percentages are of those energies' mean size.", "method": "Plane-wave PAW DFT in our DFT code. rev-vdW-DF2 made the structures and vibrations, from starts that learned potentials proposed, and r²SCAN+rVV10, optB88-vdW and RPBE are single points on those structures. optB88-vdW is close kin to rev-vdW-DF2, so their agreement shows little. RPBE has no dispersion, so it binds large fragments too weakly, to the slab and to each other. A star marks what is adsorbed. Energies are electronic, with no zero-point energy unless they say so. PET-MAD ran with D3 dispersion. The slab is Mo66, with its lowest 30 atoms held, in a cell of 1.11 nm² by 25 Å, with a dipole correction. Its k-mesh is 2×2 shifted for structures and 3×3 for energies, which are extrapolated from a Gaussian smearing of 0.2 eV. Each energy had a search for lower electronic states. rev-vdW-DF2's also tested for a magnet, and the other methods have spin only where it found one. In a bond or a structure the slab's atoms are marked (s) and the layer's (l), and z is from the slab's highest atom under the layer alone. Atoms count as bonded within 1.22 times the sum of their covalent radii plus 0.1 Å, and hollows of different stacking aren't told apart. Wavenumbers are with the slab held still, so by the reduced mass the stretch of a bond to one of its atoms is too low, by up to about half where that atom is much the lighter. The layer is held still too, so the stretch of a heavy atom's bond to one of its light atoms can be several times too low. The layer's copies are spectators, and whatever the equation names is added to them. Every structure has that same count, which stay whole on the slab but are arranged anew, and its energy is taken against the layer alone, as its own search arranged it, which needn't be the lowest way. What is added can squeeze the spectators into the rest of a small cell, which can cost more than on a wide face at this coverage. Only a metal atom that is added, bare or in a complex, may bond to spectators, and not if one of its ligands is their like. Any other bond to one counts as another species, and so as another step. Whether such a layer would form, or last at a process's temperature, isn't tested here.", "the_layer_alone_in_rev-vdW-DF2": {"copies_by_their_bonds": {"C to 2 Mo": 6, "C to 3 Mo": 2}}, "known_errors": ["Against 9 binding energies of H, O and small molecules on Ru, Rh and Ir, derived from measurements, the mean absolute error was 0.33 eV (29% of the mean size) in rev-vdW-DF2, 0.49 (43%) in r²SCAN+rVV10, 0.33 (29%) in optB88-vdW and 0.29 (25%) in RPBE. In rev-vdW-DF2, all of them were too strong. RPBE's error is mostly that of NH₃ and two alkanes, which it binds too weakly or not at all. In rev-vdW-DF2, 7 differences between them of over 0.2 eV (0.61 on average) were 25% off, and 100% had the right sign. So rev-vdW-DF2 missed our pass mark (0.2 eV and 25%, with differences under 50% off and 85% right in sign). Trends between faces are barely tested. No measured case had a halogen, a precursor or a large ligand, or was on Mo or a compound.", "In all 26 whole reactions that were checked against tabulated enthalpies (of metal halides, carbonyls and RuO₄), all four methods put the way from the gaseous precursor to the film too far uphill, by a mean 1.6 to 1.9 eV a molecule (47% to 57% of the mean size). Their spread doesn't show this error, and how it's shared among the steps is unknown.", "That check is of clean faces. Among spectators only two values were checked, water's binding among O on Ru and CO's barrier to burning among O on Rh (with 0.44 of a layer, against the measured 0.5), and the mean absolute error was 0.18 eV (20% of the mean size) in rev-vdW-DF2, 0.33 (37%) in r²SCAN+rVV10, 0.18 (21%) in optB88-vdW and 0.27 (30%) in RPBE. These are too few for a pass.", "A lower arrangement may exist. A fragment that is no step's reactant has seldom had such a start.", "Of 161 random states and tops on covered faces, a search twice as long from another seed found one lower by over 0.1 eV for 29 (18%), by 1.12 eV at most, and only a higher one for 25. It found one for 1 of the 2 that had none.", "In 14 random cases with no spin in the narrower cells, VASP's r²SCAN+rVV10 gave the saddles' heights over their two ends within 0.008 eV of this program's on average (1.0% of their mean size), and 0.04 eV at worst."], "search": "The learned potential PET-MAD relaxed 56 starts, and then 32 changes to the lowest. The starts brought the free molecule down onto the layer or into a hole in it, or took its poses from the clean face, so a lower form may lie behind a barrier. One more had DFT's state on the clean face, held while the spectators settled. Some were set aside, as it broke up (1 start). Another learned potential relaxed the lowest again. DFT relaxed 7 of the proposed structures. The given state is from one that was taken from the path of a step.", "reaction": "MoO2I2(g) → MoO2I2*", "its_energy_eV": {"covered": {"rev-vdW-DF2": -3.79, "r²SCAN+rVV10": -4.22, "optB88-vdW": -3.81, "RPBE": -0.87, "range": "3.35 eV, 106% of their mean size (0.43 eV without RPBE)", "signs": "agree"}, "clean": {"rev-vdW-DF2": -7.06, "r²SCAN+rVV10": -7.81, "optB88-vdW": -6.9, "RPBE": -4.81}}, "rise_from_the_clean_face_eV": {"rev-vdW-DF2": 3.27, "r²SCAN+rVV10": 3.6, "optB88-vdW": 3.09, "RPBE": 3.94, "range": "0.85 eV, 24% of their mean size (0.51 eV without RPBE)", "signs": "agree"}, "entrance": "PET-MAD pressed the molecule through the layer onto the slab and lifted it off in several ways, and DFT relaxed only the highest point of the lowest one or two, with the height of its centre held and springs that keep its bonds from stretching far, which can raise it. A point whose layer then moved by over 0.8 Å is passed over, so the easiest way in may be lower. It lay 4.4 Å from the slab, and at -0.46 eV against the free molecule in rev-vdW-DF2. So no clear barrier over the gas was seen, but the potential may hide one further in. The layer moved by up to 0.3 Å in that relaxation, so a point further in may lie higher.", "in_rev-vdW-DF2": {"bonded": "Mo to 6 Mo; I to 1 Mo; O to 3 Mo; O to 2 Mo", "bonded_on_the_clean_face": "Mo to 6 Mo; I to 1 Mo; I to 3 Mo; O to 3 Mo; O to 2 Mo", "bonds_to_the_slab_Å": {"Mo1–Mo(s)": [2.69, 2.71, 2.73, 2.89, 3.13, 3.29], "I2–Mo(s)": [2.8], "O4–Mo(s)": [2.06, 2.12, 2.17], "O5–Mo(s)": [2.02, 2.05]}, "own_bonds_Å": {"Mo1–I2": 2.74, "Mo1–I3": 2.84, "Mo1–O4": 2.08, "Mo1–O5": 2.06}, "bader_charge_e": -2.02, "bader_charges_e": {"Mo1": 0.91, "I2": -0.3, "I3": -0.44, "O4": -1.12, "O5": -1.06}, "work_function_eV": {"the_layer_alone": 3.82, "with_it": 4.71}, "wavenumbers_cm-1": "38 48 79 92 105 108 147 162 203 353 375 427 459 490 499", "to_the_nearest_spectators_Å": ["I2–H(l) 2.75", "Mo1–H(l) 2.80", "I2–H(l) 2.87"], "structure_Å": "Mo1 0.00 0.00 0.76; I2 -1.18 2.23 1.82; I3 1.56 0.20 3.13; O4 1.84 -0.74 0.14; O5 -1.77 -0.89 1.34; Mo(s) -1.23 0.34 -1.65; Mo(s) 0.81 -1.59 -1.51; Mo(s) -0.24 2.72 -0.77; Mo(s) 1.85 1.05 -0.88; Mo(s) -3.18 -0.34 0.01; Mo(s) -1.17 -2.33 0.01; Mo(s) 3.79 -0.96 -0.78; H(l) 0.68 4.23 2.17; H(l) 0.13 -2.24 2.44; H(l) -3.87 1.46 2.48"}, "doubts": ["Some of these results are doubtful; see the notes after them."], "notes_on_the_results": {"doubts": ["On PET-MAD 84 of 112 starts of MoO2I2* on the clean face broke up, so it may split as it lands. Its state is only the lowest that stayed whole."]}, "run_times": ["a search for a fragment's layers with the learned potential PET-MAD (138 atoms): 4,027 s on 16 vCPUs (AMD EPYC).", "anneals by molecular dynamics, and relaxations with a learned potential, and not DFT (98 atoms): 57 s on one shared H100.", "relaxations with a learned potential, and not DFT, 2 runs (98 to 103 atoms): 2 to 3 s each on one shared H100.", "rev-vdW-DF2 relaxation of a slab in our DFT code, 12 runs (98 to 103 atoms): 101 to 504 s each on 16 vCPUs (AMD EPYC, Intel Xeon).", "rev-vdW-DF2 single point on a slab in our DFT code, with a search for lower electronic states, 5 runs (98 to 103 atoms): 35 to 537 s each on 16 vCPUs (AMD EPYC).", "a search for a fragment's poses with the learned potential PET-MAD (71 atoms): 1,011 s on 16 vCPUs (AMD EPYC).", "a search for a fragment's poses among spectators with the learned potential PET-MAD (103 atoms): 923 s on 16 vCPUs (AMD EPYC).", "a search for spectators' places around a held fragment with the learned potential PET-MAD (103 atoms): 235 s on 16 vCPUs (Intel Xeon).", "r²SCAN+rVV10 single point on a slab in our DFT code, with a search for lower electronic states, 3 runs (98 to 103 atoms): 206 to 597 s each on 16 vCPUs (AMD EPYC, Intel Xeon).", "optB88-vdW single point on a slab in our DFT code, with a search for lower electronic states, 3 runs (98 to 103 atoms): 84 to 98 s each on 16 vCPUs (AMD EPYC, Intel Xeon).", "RPBE single point on a slab in our DFT code, with a search for lower electronic states, 3 runs (98 to 103 atoms): 65 to 108 s each on 16 vCPUs (AMD EPYC).", "rev-vdW-DF2 force constants of an adsorbate by finite differences in our DFT code (103 atoms): 817 s on 16 vCPUs (Intel Xeon).", "rev-vdW-DF2 relaxation with a molecule's height held in our DFT code, with the learned potential PET-MAD choosing the steps (103 atoms): 410 s on 16 vCPUs (AMD EPYC).", "rev-vdW-DF2 single point on a slab in our DFT code, with a search for lower electronic states (103 atoms): 331 s on 32 vCPUs (AMD EPYC).", "r²SCAN+rVV10 single point on a slab in our DFT code, with a search for lower electronic states (103 atoms): 2,244 s on 32 vCPUs (AMD EPYC).", "optB88-vdW single point on a slab in our DFT code, with a search for lower electronic states (103 atoms): 274 s on 32 vCPUs (AMD EPYC).", "RPBE single point on a slab in our DFT code, with a search for lower electronic states (103 atoms): 207 s on 32 vCPUs (AMD EPYC)."]}